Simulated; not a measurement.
{"material": "an amorphous solid of 67.5% SiO₂, 32.5% Na₂O by moles", "nominal_atomic_percent": {"Na": 21.67, "O": 55.83, "Si": 22.5}, "how_its_cells_were_made": "The learned potential PET-MAD-S 1.6 cooled 6 melts of about 102 atoms (starting temperature 3400 to 4200 K) at 75 to 93 K/ps, with its pressure corrected to DFT's, to 45% of their starting temperature, and then to 300 K in a few ps. VASP, in r²SCAN+rVV10 without spin, then relaxed each glass's atoms and volume at 0 K. Springs kept the hot anions from pairing. So fast a quench leaves more disorder than a real glass has, and the composition may really crystallise or unmix.", "cell": "Number 5 of 6. One cell's values scatter about the glass's.", "atoms_in_the_cell": {"Na": 22, "O": 57, "Si": 23}, "structure": {"method": "A learned potential's quench, last relaxed in r²SCAN+rVV10 by our DFT code.", "cubic_cell_side_angstrom": 11.442, "positions_angstrom": {"Na": [[5.56, 8.94, 11.12], [4.31, 11.32, 2.53], [7.88, 2.32, 10.13], [0.76, 6.76, 1.33], [1.67, 9.19, 8.72], [4.63, 2.84, 4.56], [9.63, 8.26, 10.59], [3.42, 8.55, 3.24], [4.64, 11.29, 8.52], [10.25, 1.34, 3.6], [6.16, 6.06, 5.59], [9.94, 9.17, 2.31], [10.69, 2.26, 6.76], [8.87, 8.01, 4.97], [9.03, 5.56, 7.44], [10.65, 5.11, 4.88], [1.87, 1.75, 10.98], [4.51, 3.15, 9.16], [1.53, 4.01, 2.51], [0.54, 8.09, 4.64], [6.36, 7.89, 2.67], [6.88, 4.36, 3.14]], "O": [[6.77, 5.93, 7.76], [7.56, 1.85, 6.98], [9.06, 4.18, 11.38], [0.35, 0.83, 8.35], [4.72, 6.64, 1.24], [7.33, 10.73, 7.89], [10.8, 1.62, 10.63], [5.73, 1.34, 3.47], [8.05, 9.46, 0.9], [9.34, 4.59, 2.55], [10.66, 10.53, 10.12], [4.3, 4.43, 11.25], [9.19, 0.92, 8.74], [11.08, 7.88, 8.84], [6.55, 3.8, 5.37], [2.49, 6.1, 2.66], [0.82, 2.59, 4.07], [0.08, 4.61, 0.95], [2.83, 1.77, 8.89], [10.11, 2.36, 1.58], [7.98, 0.08, 2.64], [2.39, 9.43, 5.07], [11.38, 8.76, 0.58], [1.58, 10.76, 11.05], [8.19, 1.95, 4.43], [6.74, 5.16, 0.48], [6.57, 8.85, 6.19], [2.76, 2.71, 1.26], [5.47, 6.57, 10.13], [7.92, 6.55, 3.54], [5.86, 1.41, 9.85], [9.21, 3.75, 6.1], [0.22, 0.35, 5.26], [2.42, 11.15, 7.21], [9.47, 0.05, 6.39], [8.89, 8.59, 7.38], [4.89, 6.5, 3.86], [7.06, 11.14, 5.1], [4.63, 10.65, 6.08], [3.71, 9.68, 9.9], [6.76, 8.39, 8.88], [10.55, 6.94, 3.14], [10.16, 9.78, 4.41], [10.96, 11.32, 1.18], [8.92, 6.61, 1.02], [1.59, 2.13, 6.54], [11.25, 9.57, 6.81], [8.6, 0.64, 0.22], [3.51, 9.61, 1.19], [6.17, 11.27, 0.61], [5.41, 2.34, 0.83], [10.56, 6.98, 6.28], [2.79, 0.65, 4.76], [8.09, 6.35, 10.0], [4.56, 4.3, 2.43], [5.41, 9.55, 3.77], [3.82, 0.45, 11.35]], "Si": [[10.54, 8.15, 7.39], [5.34, 1.03, 11.3], [10.1, 1.12, 0.58], [4.16, 3.35, 1.12], [5.87, 10.02, 5.19], [7.69, 10.98, 1.12], [1.89, 1.14, 7.82], [4.06, 5.91, 2.67], [7.4, 9.12, 7.57], [3.2, 10.34, 11.26], [7.85, 2.96, 5.72], [3.02, 10.71, 5.71], [10.64, 10.57, 5.67], [10.14, 3.98, 1.23], [8.22, 5.59, 11.43], [7.14, 0.79, 3.87], [6.73, 6.75, 9.09], [9.21, 6.26, 2.65], [0.13, 10.21, 0.07], [10.62, 0.54, 9.4], [1.39, 1.48, 5.03], [8.3, 0.49, 7.4], [5.25, 5.71, 0.05]]}}, "density": {"method": "The volume that VASP's r²SCAN+rVV10 gave after the learned potential's quench.", "known_error": "It was 4% from the measured density (root mean square) in 45 oxide glasses and dense films.", "g_per_cm3": 2.29}, "thermal_conductivity": {"method": "Calculated by the harmonic theory of Allen and Feldman, in r²SCAN+rVV10 without spin, by our plane-wave PAW DFT code. That relaxed the cell's atoms again at its volume, to 0.003 eV/Å, and found its force constants by perturbation theory, at 500 eV and Γ. They were interpolated to 4×4×4 wavevectors, with the long-ranged forces of the Born charges. A mode's diffusivity sums its couplings to the others by the heat flux, and we gave that sum's delta function a Gaussian's standard deviation of 1.1 meV, which is four spacings of the lower half of the modes. The modes have Bose–Einstein statistics, and the structure is frozen at every temperature. Anharmonicity, the long free paths of sound waves, any electrons' heat and a film's interfaces are left out.", "known_error": "It usually reads low, and it failed its check on films. For about 55 bulk oxide glasses at room temperature, it gave a median 0.8 of the measured value, and 0.65 to 1.1 for eight in ten. About a quarter of those were measured as diffusivities, which we multiplied by our own heat capacities. For 19 oxide and nitride films the median was 0.8 too, but that range was 0.5 to 1.6, and it predicted the changes between one laboratory's films no better than assuming none. In–Zn and In–Ga–Zn oxides read 0.45 to 0.75, and no oxide of Hf or Zr could be checked. Other temperatures are nearly unchecked, and the cold values can be much lower still, as Si₃N₄'s was at 100 K.", "cautions": ["Some of these results are doubtful; see the notes after them."], "at_300_k_w_per_m_k": 0.651, "along_x_y_and_z_at_300_k_w_per_m_k": [0.692, 0.582, 0.677], "by_temperature_w_per_m_k": {"100 K": 0.394, "150 K": 0.503, "200 K": 0.571, "250 K": 0.617, "300 K": 0.651, "400 K": 0.697, "500 K": 0.727, "600 K": 0.746}, "notes_on_the_results": {"cautions": ["In this cell, some interpolated modes away from Γ are imaginary, and are left out."]}}, "dielectric_response": {"method": "Perturbation theory in r²SCAN+rVV10 by our DFT code, on a shifted 2×2×2 mesh, with the ions' part from the harmonic modes at Γ. One soft mode can dominate that part in a cell.", "known_error": "These weren't themselves checked against measurements. In 356 oxide cells both constants were a median 2% above those of a method in VASP, whose static constant erred by about 25% against measured oxides. That one was 1.6 to 1.8 times too high for five of nine films with much La or Zr, and only 0.4 to 0.6 of the four highest measured constants, those of Nb₂O₅, SrTa₂O₆, LaLuO₃ and a bismuth borate.", "electronic_dielectric_constant": 2.17, "static_dielectric_constant": 6.8, "mean_born_charges_e": {"Na": 1.05, "O": -1.56, "Si": 2.87}}, "run_times": ["r²SCAN+rVV10 relaxation, perturbation theory with a field and Allen–Feldman sums in our DFT code (102 atoms): 464 s on 16 vCPUs (AMD EPYC)."]}